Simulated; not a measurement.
{"formula": "SrZn(SeO3)2", "space_group": "P2_1/c", "property": "infrared spectrum", "method": {"name": "r²SCAN, from the harmonic vibrations at Γ and the Born charges", "program": "dft", "known_error": "In our tests of r²SCAN on 200 measured infrared and Raman lines of 41 crystals, half of the frequencies were within 1.6% and nine in ten within 7%, soft ones worst, but no intensity was compared with a measurement."}, "notes": ["By symmetry, the optical modes are 30Ag + 30Bg, seen in Raman spectra alone; and 29Au + 28Bu, seen in infrared spectra alone.", "Only a few kinds of bond are examined in naming a mode's motion, so it may also stretch others.", "The lines are at their harmonic, transverse frequencies. Stability away from Γ wasn't calculated. Intensities are areas, averaged over directions and for a mole of the formula as it's written. A relative one has the largest as 100, and is null where symmetry forbids the line. Brackets give the direction of the field that is absorbed. Only the main shares of the kinetic energy are given.", "The remaining notes are on the crystal's structure and ground state.", "The gap in r²SCAN is typically 20 to 30% too narrow, by our tests."], "caution": "Some of these results are doubtful; see the notes after them.", "structure": {"cell": {"a": 4.511, "b": 14.936, "c": 10.025, "beta": 111.47}, "sites": [["Sr", "4e", 0.215, 0.1172, 0.4562], ["Zn", "4e", 0.0065, 0.1495, 0.7716], ["Se", "4e", 0.1295, 0.6949, 0.4394], ["Se", "4e", 0.4718, 0.504, 0.7221], ["O", "4e", 0.0828, 0.2113, 0.9506], ["O", "4e", 0.1006, 0.5186, 0.727], ["O", "4e", 0.1589, 0.1839, 0.2211], ["O", "4e", 0.2246, 0.6938, 0.9263], ["O", "4e", 0.3326, 0.5363, 0.1099], ["O", "4e", 0.4192, 0.115, 0.752]], "relaxed_in": "r²SCAN", "starting_structure": "a measured one from the Crystallography Open Database"}, "values": {"infrared_active_lines": 57, "strongest_line_cm-1": 669, "its_intensity_km_per_mol": 722, "total_intensity_km_per_mol": 4457, "highest_polar_longitudinal_frequency_cm-1": 877, "lines": [{"frequency_cm-1": 32, "symmetry": "Ag", "relative_intensity": null, "raman_active": true, "kinetic_energy": "Se 39%, Zn 27%, O 21%"}, {"frequency_cm-1": 47, "symmetry": "Au (∥ b)", "relative_intensity": 0, "raman_active": false, "kinetic_energy": "Se 31%, Sr 29%, Zn 21%"}, {"frequency_cm-1": 51, "symmetry": "Ag", "relative_intensity": null, "raman_active": true, "kinetic_energy": "Se 44%, O 34%", "motion": "shifts SeO₃ groups"}, {"frequency_cm-1": 51, "symmetry": "Bg", "relative_intensity": null, "raman_active": true, "kinetic_energy": "Se 42%, Zn 25%, O 25%", "motion": "shifts SeO₃ groups"}, {"frequency_cm-1": 53, "symmetry": "Bu (⊥ b)", "relative_intensity": 0, "raman_active": false, "kinetic_energy": "O 32%, Zn 29%, Se 28%"}, {"frequency_cm-1": 58, "symmetry": "Ag", "relative_intensity": null, "raman_active": true, "kinetic_energy": "Se 37%, Zn 31%, O 29%", "motion": "shifts SeO₃ groups"}, {"frequency_cm-1": 60, "symmetry": "Bg", "relative_intensity": null, "raman_active": true, "kinetic_energy": "Se 52%, O 27%", "motion": "shifts SeO₃ groups"}, {"frequency_cm-1": 61, "symmetry": "Au (∥ b)", "relative_intensity": 0, "raman_active": false, "kinetic_energy": "Se 56%, O 26%", "motion": "shifts SeO₃ groups"}, {"frequency_cm-1": 69, "symmetry": "Au (∥ b)", "relative_intensity": 0, "raman_active": false, "kinetic_energy": "Se 46%, O 31%", "motion": "shifts SeO₃ groups"}, {"frequency_cm-1": 70, "symmetry": "Bg", "relative_intensity": null, "raman_active": true, "kinetic_energy": "Se 43%, Zn 29%, O 22%", "motion": "shifts SeO₃ groups"}, {"frequency_cm-1": 76, "symmetry": "Ag", "relative_intensity": null, "raman_active": true, "kinetic_energy": "Se 38%, Sr 32%, O 25%", "motion": "shifts SeO₃ groups"}, {"frequency_cm-1": 77, "symmetry": "Bu (⊥ b)", "relative_intensity": 0, "raman_active": false, "kinetic_energy": "Se 50%, O 34%", "motion": "shifts SeO₃ groups"}, {"frequency_cm-1": 82, "symmetry": "Bg", "relative_intensity": null, "raman_active": true, "kinetic_energy": "Se 44%, Sr 29%, O 26%", "motion": "shifts SeO₃ groups"}, {"frequency_cm-1": 85, "symmetry": "Ag", "relative_intensity": null, "raman_active": true, "kinetic_energy": "Se 42%, Sr 24%, O 19%", "motion": "shifts SeO₃ groups"}, {"frequency_cm-1": 89, "symmetry": "Bu (⊥ b)", "relative_intensity": 2, "raman_active": false, "kinetic_energy": "Se 38%, O 33%, Sr 22%"}, {"frequency_cm-1": 91, "symmetry": "Au (∥ b)", "relative_intensity": 0, "raman_active": false, "kinetic_energy": "O 30%, Sr 29%, Se 23%"}, {"frequency_cm-1": 100, "symmetry": "Bg", "relative_intensity": null, "raman_active": true, "kinetic_energy": "O 38%, Se 27%, Sr 20%"}, {"frequency_cm-1": 103, "symmetry": "Au (∥ b)", "relative_intensity": 1, "raman_active": false, "kinetic_energy": "Sr 36%, O 26%, Se 20%"}, {"frequency_cm-1": 104, "symmetry": "Bu (⊥ b)", "relative_intensity": 3, "raman_active": false, "kinetic_energy": "Sr 42%, O 25%, Se 21%"}, {"frequency_cm-1": 105, "symmetry": "Bg", "relative_intensity": null, "raman_active": true, "kinetic_energy": "Sr 64%"}, {"frequency_cm-1": 110, "symmetry": "Bu (⊥ b)", "relative_intensity": 0, "raman_active": false, "kinetic_energy": "Se 37%, Sr 31%, O 24%"}, {"frequency_cm-1": 112, "symmetry": "Ag", "relative_intensity": null, "raman_active": true, "kinetic_energy": "Sr 53%, O 23%, Se 21%"}, {"frequency_cm-1": 113, "symmetry": "Bg", "relative_intensity": null, "raman_active": true, "kinetic_energy": "Sr 47%, Se 31%, O 16%"}, {"frequency_cm-1": 118, "symmetry": "Ag", "relative_intensity": null, "raman_active": true, "kinetic_energy": "O 67%, Se 16%", "motion": "turns SeO₃ groups"}, {"frequency_cm-1": 118, "symmetry": "Bu (⊥ b)", "relative_intensity": 3, "raman_active": false, "kinetic_energy": "Sr 38%, O 26%, Se 26%"}, {"frequency_cm-1": 119, "symmetry": "Au (∥ b)", "relative_intensity": 0, "raman_active": false, "kinetic_energy": "O 36%, Se 34%, Sr 21%"}, {"frequency_cm-1": 121, "symmetry": "Ag", "relative_intensity": null, "raman_active": true, "kinetic_energy": "O 34%, Se 33%, Sr 26%"}, {"frequency_cm-1": 123, "symmetry": "Au (∥ b)", "relative_intensity": 4, "raman_active": false, "kinetic_energy": "O 45%, Sr 35%, Se 18%"}, {"frequency_cm-1": 127, "symmetry": "Bu (⊥ b)", "relative_intensity": 0, "raman_active": false, "kinetic_energy": "O 52%, Se 19%, Sr 15%"}, {"frequency_cm-1": 128, "symmetry": "Bg", "relative_intensity": null, "raman_active": true, "kinetic_energy": "O 60%, Sr 31%", "motion": "turns SeO₃ groups"}, {"frequency_cm-1": 135, "symmetry": "Ag", "relative_intensity": null, "raman_active": true, "kinetic_energy": "Sr 39%, Se 27%, O 25%"}, {"frequency_cm-1": 137, "symmetry": "Bg", "relative_intensity": null, "raman_active": true, "kinetic_energy": "Se 56%, O 28%", "motion": "shifts SeO₃ groups"}, {"frequency_cm-1": 140, "symmetry": "Au (∥ b)", "relative_intensity": 0, "raman_active": false, "kinetic_energy": "Se 41%, O 36%, Zn 19%"}, {"frequency_cm-1": 142, "symmetry": "Ag", "relative_intensity": null, "raman_active": true, "kinetic_energy": "Se 35%, O 28%, Zn 19%"}, {"frequency_cm-1": 146, "symmetry": "Bu (⊥ b)", "relative_intensity": 2, "raman_active": false, "kinetic_energy": "O 61%, Se 23%"}, {"frequency_cm-1": 150, "symmetry": "Au (∥ b)", "relative_intensity": 14, "raman_active": false, "kinetic_energy": "O 44%, Sr 41%"}, {"frequency_cm-1": 150, "symmetry": "Bg", "relative_intensity": null, "raman_active": true, "kinetic_energy": "O 51%, Sr 18%, Se 18%"}, {"frequency_cm-1": 160, "symmetry": "Bu (⊥ b)", "relative_intensity": 7, "raman_active": false, "kinetic_energy": "O 60%, Sr 17%, Se 16%"}, {"frequency_cm-1": 160, "symmetry": "Ag", "relative_intensity": null, "raman_active": true, "kinetic_energy": "O 55%, Zn 24%, Se 17%"}, {"frequency_cm-1": 164, "symmetry": "Au (∥ b)", "relative_intensity": 2, "raman_active": false, "kinetic_energy": "O 39%, Se 30%, Zn 29%"}, {"frequency_cm-1": 165, "symmetry": "Ag", "relative_intensity": null, "raman_active": true, "kinetic_energy": "O 46%, Sr 25%, Se 17%"}, {"frequency_cm-1": 171, "symmetry": "Bu (⊥ b)", "relative_intensity": 16, "raman_active": false, "kinetic_energy": "Zn 36%, O 26%, Se 21%"}, {"frequency_cm-1": 171, "symmetry": "Bg", "relative_intensity": null, "raman_active": true, "kinetic_energy": "O 37%, Se 30%, Zn 26%"}, {"frequency_cm-1": 174, "symmetry": "Au (∥ b)", "relative_intensity": 4, "raman_active": false, "kinetic_energy": "Zn 43%, O 34%, Se 18%"}, {"frequency_cm-1": 176, "symmetry": "Bu (⊥ b)", "relative_intensity": 0, "raman_active": false, "kinetic_energy": "O 36%, Se 32%, Zn 24%"}, {"frequency_cm-1": 183, "symmetry": "Bg", "relative_intensity": null, "raman_active": true, "kinetic_energy": "O 42%, Zn 32%, Se 19%"}, {"frequency_cm-1": 184, "symmetry": "Ag", "relative_intensity": null, "raman_active": true, "kinetic_energy": "O 46%, Zn 22%, Se 20%"}, {"frequency_cm-1": 185, "symmetry": "Bg", "relative_intensity": null, "raman_active": true, "kinetic_energy": "O 58%, Se 17%, Zn 16%"}, {"frequency_cm-1": 185, "symmetry": "Au (∥ b)", "relative_intensity": 0, "raman_active": false, "kinetic_energy": "O 45%, Sr 20%, Se 19%"}, {"frequency_cm-1": 187, "symmetry": "Bu (⊥ b)", "relative_intensity": 15, "raman_active": false, "kinetic_energy": "O 51%, Sr 24%, Se 16%"}, {"frequency_cm-1": 189, "symmetry": "Ag", "relative_intensity": null, "raman_active": true, "kinetic_energy": "O 38%, Sr 28%, Zn 23%"}, {"frequency_cm-1": 193, "symmetry": "Au (∥ b)", "relative_intensity": 4, "raman_active": false, "kinetic_energy": "O 60%, Sr 21%, Se 16%", "motion": "turns SeO₃ groups"}, {"frequency_cm-1": 194, "symmetry": "Bg", "relative_intensity": null, "raman_active": true, "kinetic_energy": "O 53%, Se 18%, Sr 17%"}, {"frequency_cm-1": 195, "symmetry": "Ag", "relative_intensity": null, "raman_active": true, "kinetic_energy": "O 73%", "motion": "turns SeO₃ groups"}, {"frequency_cm-1": 205, "symmetry": "Bu (⊥ b)", "relative_intensity": 2, "raman_active": false, "kinetic_energy": "O 57%, Zn 20%, Sr 17%", "motion": "turns SeO₃ groups"}, {"frequency_cm-1": 208, "symmetry": "Au (∥ b)", "relative_intensity": 0, "raman_active": false, "kinetic_energy": "O 62%, Zn 21%", "motion": "turns SeO₃ groups"}, {"frequency_cm-1": 217, "symmetry": "Bg", "relative_intensity": null, "raman_active": true, "kinetic_energy": "O 59%, Sr 18%"}, {"frequency_cm-1": 256, "symmetry": "Ag", "relative_intensity": null, "raman_active": true, "kinetic_energy": "O 67%, Zn 19%", "motion": "turns SeO₃ groups"}, {"frequency_cm-1": 256, "symmetry": "Bg", "relative_intensity": null, "raman_active": true, "kinetic_energy": "O 57%, Zn 34%"}, {"frequency_cm-1": 256, "symmetry": "Au (∥ b)", "relative_intensity": 0, "raman_active": false, "kinetic_energy": "O 59%, Zn 32%"}, {"frequency_cm-1": 258, "symmetry": "Bu (⊥ b)", "relative_intensity": 3, "raman_active": false, "kinetic_energy": "O 69%, Zn 18%", "motion": "turns SeO₃ groups"}, {"frequency_cm-1": 295, "symmetry": "Au (∥ b)", "relative_intensity": 0, "raman_active": false, "kinetic_energy": "O 72%, Se 19%"}, {"frequency_cm-1": 296, "symmetry": "Bg", "relative_intensity": null, "raman_active": true, "kinetic_energy": "O 67%, Se 18%"}, {"frequency_cm-1": 317, "symmetry": "Ag", "relative_intensity": null, "raman_active": true, "kinetic_energy": "O 53%, Zn 27%, Se 18%"}, {"frequency_cm-1": 319, "symmetry": "Bu (⊥ b)", "relative_intensity": 14, "raman_active": false, "kinetic_energy": "O 55%, Zn 25%, Se 18%"}, {"frequency_cm-1": 331, "symmetry": "Au (∥ b)", "relative_intensity": 8, "raman_active": false, "kinetic_energy": "O 89%"}, {"frequency_cm-1": 339, "symmetry": "Bg", "relative_intensity": null, "raman_active": true, "kinetic_energy": "O 89%", "motion": "bends SeO₃ groups"}, {"frequency_cm-1": 343, "symmetry": "Bu (⊥ b)", "relative_intensity": 0, "raman_active": false, "kinetic_energy": "O 87%"}, {"frequency_cm-1": 346, "symmetry": "Ag", "relative_intensity": null, "raman_active": true, "kinetic_energy": "O 90%", "motion": "turns SeO₃ groups"}, {"frequency_cm-1": 352, "symmetry": "Ag", "relative_intensity": null, "raman_active": true, "kinetic_energy": "O 83%", "motion": "bends SeO₃ groups"}, {"frequency_cm-1": 352, "symmetry": "Au (∥ b)", "relative_intensity": 0, "raman_active": false, "kinetic_energy": "O 86%", "motion": "bends SeO₃ groups"}, {"frequency_cm-1": 353, "symmetry": "Bu (⊥ b)", "relative_intensity": 0, "raman_active": false, "kinetic_energy": "O 83%", "motion": "bends SeO₃ groups"}, {"frequency_cm-1": 353, "symmetry": "Bg", "relative_intensity": null, "raman_active": true, "kinetic_energy": "O 90%", "motion": "bends SeO₃ groups"}, {"frequency_cm-1": 388, "symmetry": "Ag", "relative_intensity": null, "raman_active": true, "kinetic_energy": "O 89%", "motion": "bends SeO₃ groups"}, {"frequency_cm-1": 391, "symmetry": "Bg", "relative_intensity": null, "raman_active": true, "kinetic_energy": "O 89%", "motion": "bends SeO₃ groups"}, {"frequency_cm-1": 392, "symmetry": "Au (∥ b)", "relative_intensity": 5, "raman_active": false, "kinetic_energy": "O 89%", "motion": "bends SeO₃ groups"}, {"frequency_cm-1": 392, "symmetry": "Bu (⊥ b)", "relative_intensity": 26, "raman_active": false, "kinetic_energy": "O 88%", "motion": "bends SeO₃ groups"}, {"frequency_cm-1": 420, "symmetry": "Au (∥ b)", "relative_intensity": 3, "raman_active": false, "kinetic_energy": "O 80%, Se 17%", "motion": "bends SeO₃ groups"}, {"frequency_cm-1": 421, "symmetry": "Bu (⊥ b)", "relative_intensity": 18, "raman_active": false, "kinetic_energy": "O 79%, Se 18%", "motion": "bends SeO₃ groups"}, {"frequency_cm-1": 431, "symmetry": "Ag", "relative_intensity": null, "raman_active": true, "kinetic_energy": "O 83%", "motion": "bends SeO₃ groups"}, {"frequency_cm-1": 431, "symmetry": "Bg", "relative_intensity": null, "raman_active": true, "kinetic_energy": "O 84%", "motion": "bends SeO₃ groups"}, {"frequency_cm-1": 467, "symmetry": "Ag", "relative_intensity": null, "raman_active": true, "kinetic_energy": "O 89%", "motion": "bends SeO₃ groups"}, {"frequency_cm-1": 475, "symmetry": "Bu (⊥ b)", "relative_intensity": 17, "raman_active": false, "kinetic_energy": "O 91%", "motion": "bends SeO₃ groups"}, {"frequency_cm-1": 483, "symmetry": "Au (∥ b)", "relative_intensity": 39, "raman_active": false, "kinetic_energy": "O 82%, Se 17%", "motion": "bends SeO₃ groups"}, {"frequency_cm-1": 488, "symmetry": "Bg", "relative_intensity": null, "raman_active": true, "kinetic_energy": "O 91%", "motion": "bends SeO₃ groups"}, {"frequency_cm-1": 491, "symmetry": "Au (∥ b)", "relative_intensity": 0, "raman_active": false, "kinetic_energy": "O 90%", "motion": "bends SeO₃ groups"}, {"frequency_cm-1": 495, "symmetry": "Ag", "relative_intensity": null, "raman_active": true, "kinetic_energy": "O 88%", "motion": "bends SeO₃ groups"}, {"frequency_cm-1": 496, "symmetry": "Bg", "relative_intensity": null, "raman_active": true, "kinetic_energy": "O 86%", "motion": "bends SeO₃ groups"}, {"frequency_cm-1": 499, "symmetry": "Bu (⊥ b)", "relative_intensity": 27, "raman_active": false, "kinetic_energy": "O 82%", "motion": "bends SeO₃ groups"}, {"frequency_cm-1": 506, "symmetry": "Ag", "relative_intensity": null, "raman_active": true, "kinetic_energy": "O 79%, Se 16%", "motion": "bends SeO₃ groups"}, {"frequency_cm-1": 511, "symmetry": "Au (∥ b)", "relative_intensity": 0, "raman_active": false, "kinetic_energy": "O 81%", "motion": "bends SeO₃ groups"}, {"frequency_cm-1": 512, "symmetry": "Bu (⊥ b)", "relative_intensity": 6, "raman_active": false, "kinetic_energy": "O 85%", "motion": "bends SeO₃ groups"}, {"frequency_cm-1": 512, "symmetry": "Bg", "relative_intensity": null, "raman_active": true, "kinetic_energy": "O 78%, Se 17%", "motion": "bends SeO₃ groups"}, {"frequency_cm-1": 669, "symmetry": "Au (∥ b)", "relative_intensity": 100, "raman_active": false, "kinetic_energy": "O 84%, Se 16%", "motion": "stretches Se–O antisymmetrically"}, {"frequency_cm-1": 680, "symmetry": "Bu (⊥ b)", "relative_intensity": 59, "raman_active": false, "kinetic_energy": "O 85%, Se 15%", "motion": "stretches Se–O antisymmetrically"}, {"frequency_cm-1": 680, "symmetry": "Ag", "relative_intensity": null, "raman_active": true, "kinetic_energy": "O 85%, Se 15%", "motion": "stretches Se–O antisymmetrically"}, {"frequency_cm-1": 693, "symmetry": "Bg", "relative_intensity": null, "raman_active": true, "kinetic_energy": "O 84%, Se 16%", "motion": "stretches Se–O antisymmetrically"}, {"frequency_cm-1": 694, "symmetry": "Ag", "relative_intensity": null, "raman_active": true, "kinetic_energy": "O 84%, Se 15%", "motion": "stretches Se–O antisymmetrically"}, {"frequency_cm-1": 700, "symmetry": "Au (∥ b)", "relative_intensity": 0, "raman_active": false, "kinetic_energy": "O 84%, Se 16%", "motion": "stretches Se–O antisymmetrically"}, {"frequency_cm-1": 701, "symmetry": "Bu (⊥ b)", "relative_intensity": 60, "raman_active": false, "kinetic_energy": "O 84%, Se 16%", "motion": "stretches Se–O antisymmetrically"}, {"frequency_cm-1": 725, "symmetry": "Bg", "relative_intensity": null, "raman_active": true, "kinetic_energy": "O 85%", "motion": "stretches Se–O antisymmetrically"}, {"frequency_cm-1": 730, "symmetry": "Ag", "relative_intensity": null, "raman_active": true, "kinetic_energy": "O 85%", "motion": "stretches Se–O"}, {"frequency_cm-1": 733, "symmetry": "Bu (⊥ b)", "relative_intensity": 90, "raman_active": false, "kinetic_energy": "O 85%", "motion": "stretches Se–O antisymmetrically"}, {"frequency_cm-1": 738, "symmetry": "Bg", "relative_intensity": null, "raman_active": true, "kinetic_energy": "O 83%, Se 16%", "motion": "stretches Se–O antisymmetrically"}, {"frequency_cm-1": 753, "symmetry": "Ag", "relative_intensity": null, "raman_active": true, "kinetic_energy": "O 85%, Se 15%", "motion": "stretches Se–O antisymmetrically"}, {"frequency_cm-1": 755, "symmetry": "Au (∥ b)", "relative_intensity": 0, "raman_active": false, "kinetic_energy": "O 84%, Se 16%", "motion": "stretches Se–O antisymmetrically"}, {"frequency_cm-1": 768, "symmetry": "Bu (⊥ b)", "relative_intensity": 6, "raman_active": false, "kinetic_energy": "O 83%, Se 17%", "motion": "stretches Se–O antisymmetrically"}, {"frequency_cm-1": 772, "symmetry": "Au (∥ b)", "relative_intensity": 8, "raman_active": false, "kinetic_energy": "O 87%", "motion": "stretches Se–O"}, {"frequency_cm-1": 781, "symmetry": "Bg", "relative_intensity": null, "raman_active": true, "kinetic_energy": "O 87%", "motion": "stretches Se–O"}, {"frequency_cm-1": 796, "symmetry": "Au (∥ b)", "relative_intensity": 1, "raman_active": false, "kinetic_energy": "O 90%", "motion": "stretches Se–O symmetrically"}, {"frequency_cm-1": 798, "symmetry": "Bu (⊥ b)", "relative_intensity": 9, "raman_active": false, "kinetic_energy": "O 90%", "motion": "stretches Se–O symmetrically"}, {"frequency_cm-1": 805, "symmetry": "Ag", "relative_intensity": null, "raman_active": true, "kinetic_energy": "O 88%", "motion": "stretches Se–O symmetrically"}, {"frequency_cm-1": 806, "symmetry": "Bg", "relative_intensity": null, "raman_active": true, "kinetic_energy": "O 89%", "motion": "stretches Se–O symmetrically"}, {"frequency_cm-1": 853, "symmetry": "Bu (⊥ b)", "relative_intensity": 30, "raman_active": false, "kinetic_energy": "O 88%", "motion": "stretches Se–O"}, {"frequency_cm-1": 854, "symmetry": "Ag", "relative_intensity": null, "raman_active": true, "kinetic_energy": "O 88%", "motion": "stretches Se–O"}, {"frequency_cm-1": 865, "symmetry": "Au (∥ b)", "relative_intensity": 1, "raman_active": false, "kinetic_energy": "O 86%", "motion": "stretches Se–O"}, {"frequency_cm-1": 868, "symmetry": "Bg", "relative_intensity": null, "raman_active": true, "kinetic_energy": "O 86%", "motion": "stretches Se–O"}]}, "ground_state": {"method": "r²SCAN", "program": "dft", "energy_above_hull_meV_per_atom": 0, "magnetic_order": "none"}, "notes_on_the_results": {"notes": ["The second strongest line, at 733 cm⁻¹, is 90% as strong as the strongest, so a small error could make them change places.", "The Born charges, as means over directions and each element's atoms, are 2.54 for Sr, 2.21 for Zn, 2.48 for Se and −1.62 for O. A line's dipole needn't follow from the mean Born charges, since their principal values run from 1.50 to 3.17 for Se and from −2.81 to −0.81 for O."]}, "run_times": {"this_property": ["r²SCAN DFPT Γ-point phonons, permittivity and Born charges with their ground state (40 atoms, 16 k-points, further k-points of its own for the field's response): 3.3 min on 16 vCPUs (AMD EPYC)."]}}